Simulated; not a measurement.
{"formula": "SiO2", "space_group": "P2_1/c", "property": "elastic stiffness", "method": {"name": "r²SCAN, from the stresses under strains of about 1% with the atoms relaxed, at 0 K", "program": "dft", "known_error": "In our tests of r²SCAN on semiconductors and insulators without moments, the bulk modulus was typically 6% from the measured one (167 crystals), and the shear modulus 4%, mostly too high (57)."}, "notes": ["The constants are the independent ones, in Voigt's notation, with x along a and y in the plane of a and b.", "The first three moduli are a polycrystal's, as Hill's means of Reuss's and Voigt's bounds, and they give the sound speeds and the Debye temperature. The hydrostatic bulk modulus is a single crystal's, in the limit of zero pressure. The minimum conductivity is Cahill's estimate of what vibrations alone would carry in the same solid fully disordered, at high temperature, and isn't the crystal's.", "An elastically stable crystal can still have unstable vibrations.", "The remaining notes are on the crystal's structure and ground state.", "The gap in r²SCAN is typically 20 to 30% too narrow, by our tests."], "caution": "Some of these results are doubtful; see the notes after them.", "structure": {"cell": {"a": 8.524, "b": 4.939, "c": 9.796, "beta": 124.09}, "sites": [["Si", "4e", 0.1241, 0.107, 0.2876], ["Si", "4e", 0.374, 0.2414, 0.6628], ["O", "4e", 0.057, 0.7041, 0.768], ["O", "4e", 0.1988, 0.1602, 0.1708], ["O", "4e", 0.2959, 0.164, 0.4754], ["O", "4e", 0.4723, 0.5197, 0.2796]], "relaxed_in": "r²SCAN", "starting_structure": "a calculated one from the Materials Project"}, "values": {"bulk_modulus_GPa": 13.3, "shear_modulus_GPa": 21.8, "young_modulus_GPa": 42.4, "poisson_ratio": -0.03, "elastically_stable": true, "elastic_constants_GPa": {"C11": 29.7, "C12": 2.6, "C13": 15.0, "C22": 44.1, "C23": -10.2, "C33": 40.5, "C44": 24.4, "C55": 27.4, "C66": 45.0, "C15": -0.5, "C25": 16.4, "C35": 0.9, "C46": 9.0}, "density_g_per_cm3": 2.34, "hydrostatic_bulk_modulus_GPa": 12.3, "bulk_modulus_bounds_GPa": [12.3, 14.3], "shear_modulus_bounds_GPa": [17.2, 26.5], "universal_anisotropy_index": 2.9, "bulk_over_shear_modulus": 0.61, "young_moduli_along_x_y_z_GPa": [22.6, 29.5, 28.5], "linear_compressibilities_along_x_y_z_per_TPa": [15.6, 36.8, 28.7], "longitudinal_sound_speed_km_per_s": 4.26, "transverse_sound_speed_km_per_s": 3.06, "mean_sound_speed_km_per_s": 3.31, "debye_temperature_K": 406, "minimum_lattice_thermal_conductivity_W_per_m_K": 0.98}, "measured": ["Measured on SiO2 (P3221): Debye temperature 563 K (from elastic constants, acoustic-resonance spectroscopy).", "Measured on SiO2 (quartz): Debye temperature 567 K (298 K, from elastic constants, from room-temperature elastic data).", "Measured on SiO2 (α-quartz, P3121): Debye temperature 570 K (298 K, from elastic constants).", "Measured on SiO2 (amorphous): Poisson's ratio 0.17 (glass).", "Measured on SiO2 (amorphous, vitreous): Poisson's ratio 0.17 (298 K).", "Measured on SiO2 (amorphous, fused quartz): Young's modulus 73 GPa.", "Measured on SiO2 (amorphous): bulk modulus 36 GPa (293 K, vitreous silica aged at 1000 C).", "Measured on SiO2 (amorphous, vitreous silica): bulk modulus 37.4 GPa (298 K).", "Measured on SiO2 (phase not stated): bulk modulus 38 GPa (silica).", "Measured on SiO2 (hexagonal): density 2650 kg/m³, or 2.65 g/cm³ (298 K).", "Measured on SiO2 (amorphous, fused quartz glass): density 2.2 g/cm³ (293 K).", "Measured on SiO2 (quartz, P3121): longitudinal speed of sound 6.05 km/s (isotropic average).", "Measured on SiO2 (amorphous): longitudinal speed of sound 5.95 km/s.", "Measured on SiO2 (amorphous, fused quartz): longitudinal speed of sound 5968 m/s, or 5.968 km/s.", "Measured on SiO2 (C2/c): mean speed of sound 5.042 km/s (measured elastic constants).", "Measured on SiO2 (amorphous): shear modulus 30 GPa.", "Measured on SiO2 (amorphous): shear modulus 32 GPa (293 K).", "Measured on SiO2 (amorphous): transverse speed of sound 3.75 km/s (approximate).", "Measured on SiO2 (amorphous): transverse speed of sound 3764 m/s (293 K, fused silica).", "Measured on SiO2 (amorphous): transverse speed of sound 3.76 km/s."], "ground_state": {"method": "r²SCAN", "program": "dft", "energy_above_hull_meV_per_atom": 8, "magnetic_order": "none"}, "notes_on_the_results": {"notes": ["The crystal is so anisotropic that its polycrystal's shear modulus, and what follows from that, is only a rough guide.", "The remaining notes are on the crystal's structure and ground state.", "The crystal lies 8 meV per atom above another structure of this formula, a measured one (COD 9005017) in space group P3_221."]}, "run_times": {"this_property": ["r²SCAN relaxation in a fixed cell for the elastic constants, 9 runs (24 atoms, 54 k-points): from 11 s (1 step) to 29 s (11 steps) on 16 vCPUs (AMD EPYC), summing to 3.4 min."]}}